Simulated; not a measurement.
{"formula": "Fe(C8H12N2)(SO4)", "space_group": "Pmc2_1", "property": "a calculation that gave no result", "of": {"calculation": "magnetocrystalline anisotropy", "settings": {"functional": "r2SCAN", "self-consistent": false}}, "method": {"name": "magnetocrystalline anisotropy, for the crystal as relaxed in r²SCAN+rVV10", "program": "dft"}, "notes": ["The remaining notes are on the crystal's structure and ground state.", "Without a U, the gap in r²SCAN+rVV10 of a compound with moments on an open d shell can be several times too narrow.", "r²SCAN+rVV10 can choose the wrong magnetic order, or give one to a crystal that really has none."], "structure": {"cell": {"a": 10.848, "b": 4.837, "c": 9.603}, "sites": [["N", "4c", 0.3438, 0.0664, 0], ["H", "2a", 0, 0.1346, 0.3644], ["H", "2a", 0, 0.6078, 0.2161], ["H", "4c", 0.1977, 0.4216, 0.1311], ["H", "4c", 0.2158, 0.2166, 0.422], ["H", "4c", 0.2382, 0.0793, 0.8206], ["H", "4c", 0.3376, -0.025, 0.6037], ["H", "4c", 0.364, 0.2717, -0.0058], ["Fe", "2b", 0.5, 0.1516, 0.4154], ["C", "2a", 0, 0.0313, 0.9408], ["C", "2a", 0, 0.4457, 0.1379], ["C", "4c", 0.1122, 0.1329, 0.989], ["C", "4c", 0.1118, 0.3421, 0.089], ["C", "4c", 0.2276, 0.0076, 0.9281], ["O", "2b", 0.5, 0.1064, 0.7474], ["O", "2b", 0.5, 0.4506, 0.5696], ["O", "4c", 0.3897, 0.4596, 0.286], ["S", "2b", 0.5, 0.4102, 0.7236]], "relaxed_in": "r²SCAN+rVV10", "starting_structure": "a measured one from the Crystallography Open Database"}, "ground_state": {"method": "r²SCAN+rVV10", "program": "dft", "energy_above_hull_meV_per_atom": 163, "magnetic_order": "antiferromagnetic"}, "notes_on_the_results": {"notes": ["The anisotropy is not settled, since the spins' response to spin–orbit coupling comes out unstable. An unstable response may be the method's fault, or the calculated collinear order may be no minimum."]}, "run_times": {"this_calculation": ["r²SCAN single point with force-theorem magnetic anisotropy, stopped by an error, 2 runs (112 atoms, 3×3×3 k-mesh, spin-polarised): 10 to 12 min each on 16 vCPUs (AMD EPYC).", "r²SCAN single point with force-theorem magnetic anisotropy, stopped by an error (112 atoms, 3×3×3 k-mesh, spin-polarised): 6.0 min on 32 vCPUs (AMD EPYC).", "Together these used 9.1 vCPU-hours."]}}